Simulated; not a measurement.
{"material": "amorphous Zr₀.₉La₀.₁O₁.₆₇N₀.₁₉ on GaN", "family": "amorphous insulators on GaN and silicon carbide", "design": {"channel": "GaN", "host": "Zr", "guest": "La", "share": 0.1, "nitrogen": 0.1}, "what": "one periodic stack of amorphous Zr₀.₉La₀.₁O₁.₆₇N₀.₁₉ and GaN(0001), with two interfaces", "formula": "Ga120La4Zr33H18N128O69", "method": "Quenched from the melt with the learned potential PET-MAD, and partly relaxed in r²SCAN with the channel's inner planes held. The barriers use this stack's line-up, HSE06 edges for the channel, and dielectric-dependent PBE0 edges for the vibrating glass. The channel is two mirrored halves, whose backs are capped with hydrogen and face each other across a gap.", "check_against_measurements": {"summary": "Barriers for holes were compared with 18 photoemission values from three groups, mostly of simple oxides on GaN. A change of insulator within one group's values was 0.63 eV off, against 1.03 eV for predicting no change, but among the metal oxides alone it was hardly better than predicting no change. Barriers for electrons failed the same check (1.6 eV off, no better than no change), and oxynitrides, the interface's own dipole and the other properties are unchecked.", "properties": {"barrier for holes": {"bar": "missed, with an error in a change of 0.63 eV, where 0.5 was allowed and predicting no change gives 1.03", "least_change_taken_as_resolved": "0.65 eV"}}, "failed": {"barrier for electrons": "an error in a change of 1.63 eV, against a bar of 0.50 and 1.60 for predicting no change"}}, "known_limit": "Against 12 measured cases on GaN and SiC, ten of this method's conduction edges were within about 0.8 eV, as often high as low. MgO's was about 3 eV too low, and that of an oxide of Al and Ti 1.5 eV too high. So a change in the barrier for electrons between insulators was no better than predicting none.", "caveats": ["By our own rule, a cell is partly crystallised if its cations' strongest Bragg peak is over half a perfect crystal's. Glassy ones have 0.15 to 0.4 of it, and some lie between.", "The hybrid's gaps of these glasses can miss those of real films by about 2 eV either way. Silica's is 9.9 eV against a measured 8.9 (Afanas'ev and Stesmans, 2000), and MgO's barriers on GaN are 2.3 eV for holes and 0.1 for electrons, against a measured 1.2 and 2.8 (Supardan and colleagues, 2019)."], "against_photoemission": "This very pair wasn't compared. In the check's ZrO₂ on GaN, the insulator's conduction edge over the channel's valence edge is 0.32 eV below one group's measured value, and the barrier for holes is 0.75 eV above one group's measured value. Nitrogen moves the valence edge, and this design may miss by another amount.", "quench_ps": 13.8, "partly_crystallised": false, "strongest_bragg_peak_of_the_cations": 0.243, "barriers_ev": {"electrons": 1.44, "holes": 0.31}, "r2scan_gap_at_one_k_point_ev": 1.649, "largest_force_left_ev_angstrom": 0.093, "structure_from_learned_potential": {"lattice_angstrom": [[9.567, 5.524, 0.0], [-9.567, 5.524, 0.0], [0.0, 0.0, 45.349]], "sites_fractional": [["Ga", 0.9972, 0.4954, 0.6164], ["Ga", 0.1696, 0.839, 0.617], ["Ga", 0.004, 0.0004, 0.6184], ["Ga", 0.1694, 0.3353, 0.6187], ["Ga", 0.3416, 0.6723, 0.619], ["Ga", 0.336, 0.171, 0.6178], ["Ga", 0.5063, 0.5053, 0.6185], ["Ga", 0.6752, 0.8375, 0.6197], ["Ga", 0.5046, 0.0019, 0.619], ["Ga", 0.67, 0.3333, 0.6188], ["Ga", 0.8358, 0.6667, 0.6177], ["Ga", 0.8364, 0.166, 0.619], ["N", 0.1688, 0.6668, 0.6058], ["N", 0.3389, 0.0046, 0.6047], ["N", 0.1694, 0.1683, 0.6043], ["N", 0.3374, 0.5044, 0.605], ["N", 0.5062, 0.837, 0.6048], ["N", 0.5049, 0.3368, 0.6047], ["N", 0.6698, 0.6698, 0.6039], ["N", 0.8389, 0.0027, 0.6044], ["N", 0.6704, 0.1667, 0.6046], ["N", 0.8336, 0.4986, 0.6039], ["N", 0.0017, 0.834, 0.6037], ["N", 0.0023, 0.3323, 0.6042], ["Ga", 0.1673, 0.6666, 0.5617], ["Ga", 0.3347, 0.001, 0.5614], ["Ga", 0.1667, 0.1667, 0.5614], ["Ga", 0.334, 0.5007, 0.5617], ["Ga", 0.5013, 0.8339, 0.5617], ["Ga", 0.501, 0.3341, 0.5616], ["Ga", 0.6668, 0.6673, 0.5614], ["Ga", 0.8339, 0.0002, 0.5616], ["Ga", 0.6673, 0.1665, 0.5616], ["Ga", 0.8327, 0.4997, 0.561], ["Ga", 0.9997, 0.8335, 0.5611], ["Ga", 0.0002, 0.3324, 0.5612], ["N", 0.0, 0.5, 0.5473], ["N", 0.1667, 0.8333, 0.5473], ["N", 0.0, 0.0, 0.5473], ["N", 0.1667, 0.3333, 0.5473], ["N", 0.3333, 0.6667, 0.5473], ["N", 0.3333, 0.1667, 0.5473], ["N", 0.5, 0.5, 0.5473], ["N", 0.6667, 0.8333, 0.5473], ["N", 0.5, 0.0, 0.5473], ["N", 0.6667, 0.3333, 0.5473], ["N", 0.8333, 0.6667, 0.5473], ["N", 0.8333, 0.1667, 0.5473], ["Ga", 0.0, 0.5, 0.5042], ["Ga", 0.1667, 0.8333, 0.5042], ["Ga", 0.0, 0.0, 0.5042], ["Ga", 0.1667, 0.3333, 0.5042], ["Ga", 0.3333, 0.6667, 0.5042], ["Ga", 0.3333, 0.1667, 0.5042], ["Ga", 0.5, 0.5, 0.5042], ["Ga", 0.6667, 0.8333, 0.5042], ["Ga", 0.5, 0.0, 0.5042], ["Ga", 0.6667, 0.3333, 0.5042], ["Ga", 0.8333, 0.6667, 0.5042], ["Ga", 0.8333, 0.1667, 0.5042], ["N", 0.1667, 0.6667, 0.49], ["N", 0.3333, 1.0, 0.49], ["N", 0.1667, 0.1667, 0.49], ["N", 0.3333, 0.5, 0.49], ["N", 0.5, 0.8333, 0.49], ["N", 0.5, 0.3333, 0.49], ["N", 0.6667, 0.6667, 0.49], ["N", 0.8333, 1.0, 0.49], ["N", 0.6667, 0.1667, 0.49], ["N", 0.8333, 0.5, 0.49], ["N", 0.0, 0.8333, 0.49], ["N", 1.0, 0.3333, 0.49], ["Ga", 0.1667, 0.6667, 0.4469], ["Ga", 0.3333, 1.0, 0.4469], ["Ga", 0.1667, 0.1667, 0.4469], ["Ga", 0.3333, 0.5, 0.4469], ["Ga", 0.5, 0.8333, 0.4469], ["Ga", 0.5, 0.3333, 0.4469], ["Ga", 0.6667, 0.6667, 0.4469], ["Ga", 0.8333, 1.0, 0.4469], ["Ga", 0.6667, 0.1667, 0.4469], ["Ga", 0.8333, 0.5, 0.4469], ["Ga", 0.0, 0.8333, 0.4469], ["Ga", 1.0, 0.3333, 0.4469], ["N", 0.0, 0.5, 0.4328], ["N", 0.1667, 0.8333, 0.4328], ["N", 0.0, 0.0, 0.4328], ["N", 0.1667, 0.3333, 0.4328], ["N", 0.3333, 0.6667, 0.4328], ["N", 0.3333, 0.1667, 0.4328], ["N", 0.5, 0.5, 0.4328], ["N", 0.6667, 0.8333, 0.4328], ["N", 0.5, 0.0, 0.4328], ["N", 0.6667, 0.3333, 0.4328], ["N", 0.8333, 0.6667, 0.4328], ["N", 0.8333, 0.1667, 0.4328], ["Ga", 0.0, 0.5, 0.3896], ["Ga", 0.1667, 0.8333, 0.3896], ["Ga", 0.0, 0.0, 0.3896], ["Ga", 0.1667, 0.3333, 0.3896], ["Ga", 0.3333, 0.6667, 0.3896], ["Ga", 0.3333, 0.1667, 0.3896], ["Ga", 0.5, 0.5, 0.3896], ["Ga", 0.6667, 0.8333, 0.3896], ["Ga", 0.5, 0.0, 0.3896], ["Ga", 0.6667, 0.3333, 0.3896], ["Ga", 0.8333, 0.6667, 0.3896], ["Ga", 0.8333, 0.1667, 0.3896], ["N", 0.1667, 0.6667, 0.3755], ["N", 0.3333, 1.0, 0.3755], ["N", 0.1667, 0.1667, 0.3755], ["N", 0.3333, 0.5, 0.3755], ["N", 0.5, 0.8333, 0.3755], ["N", 0.5, 0.3333, 0.3755], ["N", 0.6667, 0.6667, 0.3755], ["N", 0.8333, 1.0, 0.3755], ["N", 0.6667, 0.1667, 0.3755], ["N", 0.8333, 0.5, 0.3755], ["N", 0.0, 0.8333, 0.3755], ["N", 1.0, 0.3333, 0.3755], ["H", 0.3333, 1.0, 0.353], ["H", 0.1667, 0.1667, 0.353], ["H", 0.3333, 0.5, 0.353], ["H", 0.5, 0.8333, 0.353], ["H", 0.6667, 0.6667, 0.353], ["H", 0.6667, 0.1667, 0.353], ["H", 0.8333, 0.5, 0.353], ["H", 0.0, 0.8333, 0.353], ["H", 1.0, 0.3333, 0.353], ["Ga", 0.9997, 0.5, 0.0072], ["Ga", 0.1655, 0.8368, 0.003], ["Ga", 0.003, 0.0037, 0.9961], ["Ga", 0.173, 0.3395, 0.001], ["Ga", 0.3339, 0.6711, 0.9997], ["Ga", 0.3343, 0.1674, 0.0072], ["Ga", 0.4964, 0.5017, 0.9991], ["Ga", 0.6649, 0.8253, 0.0016], ["Ga", 0.4998, 0.0012, 0.9964], ["Ga", 0.6682, 0.3337, 0.9959], ["Ga", 0.842, 0.6732, 0.0008], ["Ga", 0.8348, 0.1651, 0.9964], ["N", 0.1666, 0.6683, 0.0148], ["N", 0.3377, 0.002, 0.015], ["N", 0.1673, 0.169, 0.0141], ["N", 0.3356, 0.5068, 0.015], ["N", 0.5003, 0.8365, 0.0132], ["N", 0.5026, 0.3358, 0.0129], ["N", 0.6677, 0.6588, 0.015], ["N", 0.8342, 0.9996, 0.013], ["N", 0.6677, 0.1673, 0.0115], ["N", 0.8318, 0.4986, 0.0139], ["N", 0.0023, 0.8416, 0.0153], ["N", 0.0006, 0.3323, 0.0138], ["Ga", 0.1682, 0.6676, 0.0584], ["Ga", 0.3352, 0.9995, 0.0583], ["Ga", 0.1644, 0.1657, 0.0578], ["Ga", 0.3343, 0.5013, 0.0575], ["Ga", 0.5005, 0.8345, 0.0567], ["Ga", 0.5027, 0.3359, 0.0573], ["Ga", 0.6667, 0.6656, 0.0575], ["Ga", 0.834, 0.0002, 0.0562], ["Ga", 0.667, 0.1665, 0.0555], ["Ga", 0.8311, 0.4996, 0.0577], ["Ga", 0.9995, 0.8351, 0.0576], ["Ga", 0.9992, 0.3309, 0.0577], ["N", 0.0, 0.5, 0.0714], ["N", 0.1667, 0.8333, 0.0714], ["N", 0.0, 0.0, 0.0714], ["N", 0.1667, 0.3333, 0.0714], ["N", 0.3333, 0.6667, 0.0714], ["N", 0.3333, 0.1667, 0.0714], ["N", 0.5, 0.5, 0.0714], ["N", 0.6667, 0.8333, 0.0714], ["N", 0.5, 0.0, 0.0714], ["N", 0.6667, 0.3333, 0.0714], ["N", 0.8333, 0.6667, 0.0714], ["N", 0.8333, 0.1667, 0.0714], ["Ga", 0.0, 0.5, 0.1145], ["Ga", 0.1667, 0.8333, 0.1145], ["Ga", 0.0, 0.0, 0.1145], ["Ga", 0.1667, 0.3333, 0.1145], ["Ga", 0.3333, 0.6667, 0.1145], ["Ga", 0.3333, 0.1667, 0.1145], ["Ga", 0.5, 0.5, 0.1145], ["Ga", 0.6667, 0.8333, 0.1145], ["Ga", 0.5, 0.0, 0.1145], ["Ga", 0.6667, 0.3333, 0.1145], ["Ga", 0.8333, 0.6667, 0.1145], ["Ga", 0.8333, 0.1667, 0.1145], ["N", 0.1667, 0.6667, 0.1287], ["N", 0.3333, 1.0, 0.1287], ["N", 0.1667, 0.1667, 0.1287], ["N", 0.3333, 0.5, 0.1287], ["N", 0.5, 0.8333, 0.1287], ["N", 0.5, 0.3333, 0.1287], ["N", 0.6667, 0.6667, 0.1287], ["N", 0.8333, 1.0, 0.1287], ["N", 0.6667, 0.1667, 0.1287], ["N", 0.8333, 0.5, 0.1287], ["N", 0.0, 0.8333, 0.1287], ["N", 1.0, 0.3333, 0.1287], ["Ga", 0.1667, 0.6667, 0.1718], ["Ga", 0.3333, 1.0, 0.1718], ["Ga", 0.1667, 0.1667, 0.1718], ["Ga", 0.3333, 0.5, 0.1718], ["Ga", 0.5, 0.8333, 0.1718], ["Ga", 0.5, 0.3333, 0.1718], ["Ga", 0.6667, 0.6667, 0.1718], ["Ga", 0.8333, 1.0, 0.1718], ["Ga", 0.6667, 0.1667, 0.1718], ["Ga", 0.8333, 0.5, 0.1718], ["Ga", 0.0, 0.8333, 0.1718], ["Ga", 1.0, 0.3333, 0.1718], ["N", 0.0, 0.5, 0.1859], ["N", 0.1667, 0.8333, 0.1859], ["N", 0.0, 0.0, 0.1859], ["N", 0.1667, 0.3333, 0.1859], ["N", 0.3333, 0.6667, 0.1859], ["N", 0.3333, 0.1667, 0.1859], ["N", 0.5, 0.5, 0.1859], ["N", 0.6667, 0.8333, 0.1859], ["N", 0.5, 0.0, 0.1859], ["N", 0.6667, 0.3333, 0.1859], ["N", 0.8333, 0.6667, 0.1859], ["N", 0.8333, 0.1667, 0.1859], ["Ga", 0.0, 0.5, 0.2291], ["Ga", 0.1667, 0.8333, 0.2291], ["Ga", 0.0, 0.0, 0.2291], ["Ga", 0.1667, 0.3333, 0.2291], ["Ga", 0.3333, 0.6667, 0.2291], ["Ga", 0.3333, 0.1667, 0.2291], ["Ga", 0.5, 0.5, 0.2291], ["Ga", 0.6667, 0.8333, 0.2291], ["Ga", 0.5, 0.0, 0.2291], ["Ga", 0.6667, 0.3333, 0.2291], ["Ga", 0.8333, 0.6667, 0.2291], ["Ga", 0.8333, 0.1667, 0.2291], ["N", 0.1667, 0.6667, 0.2432], ["N", 0.3333, 1.0, 0.2432], ["N", 0.1667, 0.1667, 0.2432], ["N", 0.3333, 0.5, 0.2432], ["N", 0.5, 0.8333, 0.2432], ["N", 0.5, 0.3333, 0.2432], ["N", 0.6667, 0.6667, 0.2432], ["N", 0.8333, 1.0, 0.2432], ["N", 0.6667, 0.1667, 0.2432], ["N", 0.8333, 0.5, 0.2432], ["N", 0.0, 0.8333, 0.2432], ["N", 1.0, 0.3333, 0.2432], ["H", 0.3333, 1.0, 0.2657], ["H", 0.1667, 0.1667, 0.2657], ["H", 0.3333, 0.5, 0.2657], ["H", 0.5, 0.8333, 0.2657], ["H", 0.6667, 0.6667, 0.2657], ["H", 0.6667, 0.1667, 0.2657], ["H", 0.8333, 0.5, 0.2657], ["H", 0.0, 0.8333, 0.2657], ["H", 1.0, 0.3333, 0.2657], ["O", 0.0163, 0.0011, 0.6593], ["O", 0.5386, 0.9993, 0.8693], ["O", 0.1147, 0.1161, 0.7111], ["O", 0.5223, 0.6796, 0.7057], ["O", 0.5124, 0.4341, 0.7655], ["Zr", 0.4885, 0.157, 0.6848], ["O", 0.1777, 0.807, 0.8248], ["Zr", 0.2369, 0.4106, 0.8088], ["O", 0.0748, 0.0018, 0.7959], ["O", 0.3281, 0.2772, 0.8757], ["O", 0.878, 0.857, 0.7063], ["O", 0.8883, 0.9927, 0.7598], ["O", 0.7323, 0.9982, 0.7114], ["Zr", 0.5163, 0.8124, 0.8822], ["O", 0.698, 0.6107, 0.7292], ["O", 0.5852, 0.4029, 0.8328], ["Zr", 0.8377, 0.789, 0.7561], ["Zr", 0.3457, 0.3591, 0.6824], ["Zr", 0.7952, 0.9304, 0.9377], ["O", 0.828, 0.1842, 0.7736], ["O", 0.0298, 0.4781, 0.7675], ["O", 0.0715, 0.8888, 0.7418], ["N", 0.9041, 0.0801, 0.9005], ["Zr", 0.6607, 0.4021, 0.7366], ["O", 0.8041, 0.7662, 0.8057], ["Zr", 0.0508, 0.6559, 0.744], ["O", 0.4549, 0.5576, 0.8278], ["O", 0.4311, 0.107, 0.8231], ["Zr", 0.8717, 0.3557, 0.7968], ["O", 0.2042, 0.5516, 0.8324], ["Zr", 0.8713, 0.9225, 0.8722], ["O", 0.5317, 0.0097, 0.779], ["O", 0.0521, 0.7257, 0.7027], ["N", 0.0112, 0.015, 0.954], ["O", 0.3021, 0.4244, 0.7214], ["O", 0.8831, 0.6854, 0.9613], ["O", 0.8364, 0.3631, 0.8915], ["Zr", 0.7064, 0.692, 0.6838], ["O", 0.0173, 0.3037, 0.8158], ["O", 0.8556, 0.4721, 0.7192], ["O", 0.6833, 0.3363, 0.7769], ["Zr", 0.9138, 0.0656, 0.6899], ["N", 0.237, 0.7731, 0.7648], ["La", 0.6789, 0.5645, 0.9336], ["Zr", 0.967, 0.7307, 0.8201], ["O", 0.7301, 0.2392, 0.8309], ["O", 0.2306, 0.9551, 0.9079], ["O", 0.6157, 0.9147, 0.9164], ["O", 0.4754, 0.5869, 0.8992], ["Zr", 0.1183, 0.3939, 0.7386], ["O", 0.1266, 0.2581, 0.7705], ["O", 0.1562, 0.5715, 0.7151], ["Zr", 0.2992, 0.8467, 0.9313], ["Zr", 0.2736, 0.7178, 0.8063], ["Zr", 0.3715, 0.9604, 0.7495], ["O", 0.1684, 0.8401, 0.6575], ["O", 0.6596, 0.7753, 0.9629], ["Zr", 0.4825, 0.2843, 0.7982], ["O", 0.1907, 0.3579, 0.961], ["O", 0.7297, 0.9801, 0.8113], ["O", 0.9126, 0.6609, 0.773], ["La", 0.6828, 0.1731, 0.9244], ["N", 0.9079, 0.5307, 0.8326], ["N", 0.851, 0.1619, 0.9548], ["N", 0.8414, 0.8047, 0.9111], ["O", 0.9887, 0.4851, 0.6585], ["O", 0.4634, 0.8144, 0.8252], ["O", 0.5101, 0.0059, 0.6607], ["O", 0.3516, 0.1917, 0.6592], ["O", 0.6709, 0.3449, 0.9556], ["Zr", 0.8335, 0.325, 0.6878], ["O", 0.3108, 0.5481, 0.7746], ["Zr", 0.7447, 0.3997, 0.8576], ["O", 0.6741, 0.3049, 0.6594], ["O", 0.4927, 0.909, 0.7261], ["Zr", 0.483, 0.5827, 0.7459], ["Zr", 0.5717, 0.0406, 0.8261], ["O", 0.6511, 0.219, 0.7143], ["Zr", 0.1542, 0.0893, 0.7572], ["N", 0.6225, 0.7715, 0.7663], ["La", 0.0814, 0.5465, 0.882], ["Zr", 0.1507, 0.6559, 0.676], ["Zr", 0.6171, 0.7524, 0.8133], ["Zr", 0.6852, 0.9883, 0.7556], ["O", 0.3051, 0.2738, 0.8146], ["O", 0.3467, 0.7071, 0.6606], ["O", 0.3529, 0.1332, 0.7637], ["Zr", 0.3281, 0.5302, 0.9337], ["O", 0.5095, 0.5105, 0.6598], ["O", 0.9655, 0.2673, 0.711], ["O", 0.4672, 0.4929, 0.9584], ["O", 0.8206, 0.6524, 0.6574], ["O", 0.6488, 0.4714, 0.8865], ["O", 0.8534, 0.1743, 0.6601], ["La", 0.2219, 0.061, 0.8515], ["Zr", 0.0267, 0.8394, 0.9315], ["O", 0.9915, 0.8372, 0.8573], ["O", 0.3229, 0.7153, 0.9], ["Zr", 0.9458, 0.0978, 0.8032], ["O", 0.4737, 0.9972, 0.9557], ["N", 0.6925, 0.8495, 0.6612], ["Zr", 0.0342, 0.213, 0.9316], ["O", 0.3157, 0.6749, 0.9588], ["O", 0.3136, 0.007, 0.7075], ["O", 0.1534, 0.4112, 0.9088], ["O", 0.4942, 0.3283, 0.7075], ["O", 0.6691, 0.7989, 0.8583], ["Zr", 0.0996, 0.9263, 0.6929], ["O", 0.1773, 0.8539, 0.9634], ["Zr", 0.4781, 0.456, 0.8654], ["O", 0.076, 0.6873, 0.917], ["O", 0.0062, 0.0767, 0.8436], ["O", 0.1902, 0.3404, 0.6586], ["Zr", 0.5374, 0.8545, 0.6855]]}, "structure_after_r2scan": {"lattice_angstrom": [[9.567, 5.524, 0.0], [-9.567, 5.524, 0.0], [0.0, 0.0, 45.349]], "sites_fractional": [["Ga", 0.9943, 0.4932, 0.6164], ["Ga", 0.1679, 0.8379, 0.6172], ["Ga", 0.0019, 0.9992, 0.6195], ["Ga", 0.1676, 0.3339, 0.6184], ["Ga", 0.3389, 0.6705, 0.6192], ["Ga", 0.3344, 0.17, 0.6175], ["Ga", 0.5051, 0.5044, 0.6183], ["Ga", 0.674, 0.8366, 0.6208], ["Ga", 0.5033, 0.0003, 0.619], ["Ga", 0.668, 0.3314, 0.6187], ["Ga", 0.8341, 0.6657, 0.6182], ["Ga", 0.8346, 0.1641, 0.6197], ["N", 0.1665, 0.6652, 0.6057], ["N", 0.3376, 0.0034, 0.6046], ["N", 0.167, 0.1663, 0.6044], ["N", 0.3361, 0.5033, 0.6048], ["N", 0.5046, 0.8351, 0.6051], ["N", 0.5036, 0.336, 0.6045], ["N", 0.669, 0.6697, 0.6042], ["N", 0.8375, 0.0013, 0.6048], ["N", 0.6693, 0.1653, 0.6045], ["N", 0.8315, 0.4979, 0.6039], ["N", 1.0, 0.8335, 0.604], ["N", 0.0001, 0.3305, 0.6042], ["Ga", 0.167, 0.6664, 0.5617], ["Ga", 0.3346, 0.0009, 0.5615], ["Ga", 0.1661, 0.1662, 0.5615], ["Ga", 0.3339, 0.5007, 0.5618], ["Ga", 0.5014, 0.8338, 0.562], ["Ga", 0.501, 0.3341, 0.5615], ["Ga", 0.6669, 0.6677, 0.5616], ["Ga", 0.8337, 0.0, 0.562], ["Ga", 0.6673, 0.1664, 0.5617], ["Ga", 0.8324, 0.4998, 0.5611], ["Ga", 0.9994, 0.8337, 0.5614], ["Ga", 0.9997, 0.332, 0.5614], ["N", 0.0, 0.5, 0.5473], ["N", 0.1667, 0.8333, 0.5473], ["N", 0.0, 0.0, 0.5473], ["N", 0.1667, 0.3333, 0.5473], ["N", 0.3333, 0.6667, 0.5473], ["N", 0.3333, 0.1667, 0.5473], ["N", 0.5, 0.5, 0.5473], ["N", 0.6667, 0.8333, 0.5473], ["N", 0.5, 0.0, 0.5473], ["N", 0.6667, 0.3333, 0.5473], ["N", 0.8333, 0.6667, 0.5473], ["N", 0.8333, 0.1667, 0.5473], ["Ga", 0.0, 0.5, 0.5042], ["Ga", 0.1667, 0.8333, 0.5042], ["Ga", 0.0, 0.0, 0.5042], ["Ga", 0.1667, 0.3333, 0.5042], ["Ga", 0.3333, 0.6667, 0.5042], ["Ga", 0.3333, 0.1667, 0.5042], ["Ga", 0.5, 0.5, 0.5042], ["Ga", 0.6667, 0.8333, 0.5042], ["Ga", 0.5, 0.0, 0.5042], ["Ga", 0.6667, 0.3333, 0.5042], ["Ga", 0.8333, 0.6667, 0.5042], ["Ga", 0.8333, 0.1667, 0.5042], ["N", 0.1667, 0.6667, 0.49], ["N", 0.3333, 1.0, 0.49], ["N", 0.1667, 0.1667, 0.49], ["N", 0.3333, 0.5, 0.49], ["N", 0.5, 0.8333, 0.49], ["N", 0.5, 0.3333, 0.49], ["N", 0.6667, 0.6667, 0.49], ["N", 0.8333, 1.0, 0.49], ["N", 0.6667, 0.1667, 0.49], ["N", 0.8333, 0.5, 0.49], ["N", 0.0, 0.8333, 0.49], ["N", 1.0, 0.3333, 0.49], ["Ga", 0.1667, 0.6667, 0.4469], ["Ga", 0.3333, 1.0, 0.4469], ["Ga", 0.1667, 0.1667, 0.4469], ["Ga", 0.3333, 0.5, 0.4469], ["Ga", 0.5, 0.8333, 0.4469], ["Ga", 0.5, 0.3333, 0.4469], ["Ga", 0.6667, 0.6667, 0.4469], ["Ga", 0.8333, 1.0, 0.4469], ["Ga", 0.6667, 0.1667, 0.4469], ["Ga", 0.8333, 0.5, 0.4469], ["Ga", 0.0, 0.8333, 0.4469], ["Ga", 1.0, 0.3333, 0.4469], ["N", 0.0, 0.5, 0.4328], ["N", 0.1667, 0.8333, 0.4328], ["N", 0.0, 0.0, 0.4328], ["N", 0.1667, 0.3333, 0.4328], ["N", 0.3333, 0.6667, 0.4328], ["N", 0.3333, 0.1667, 0.4328], ["N", 0.5, 0.5, 0.4328], ["N", 0.6667, 0.8333, 0.4328], ["N", 0.5, 0.0, 0.4328], ["N", 0.6667, 0.3333, 0.4328], ["N", 0.8333, 0.6667, 0.4328], ["N", 0.8333, 0.1667, 0.4328], ["Ga", 0.0, 0.5, 0.3896], ["Ga", 0.1667, 0.8333, 0.3896], ["Ga", 0.0, 0.0, 0.3896], ["Ga", 0.1667, 0.3333, 0.3896], ["Ga", 0.3333, 0.6667, 0.3896], ["Ga", 0.3333, 0.1667, 0.3896], ["Ga", 0.5, 0.5, 0.3896], ["Ga", 0.6667, 0.8333, 0.3896], ["Ga", 0.5, 0.0, 0.3896], ["Ga", 0.6667, 0.3333, 0.3896], ["Ga", 0.8333, 0.6667, 0.3896], ["Ga", 0.8333, 0.1667, 0.3896], ["N", 0.1667, 0.6667, 0.3755], ["N", 0.3333, 1.0, 0.3755], ["N", 0.1667, 0.1667, 0.3755], ["N", 0.3333, 0.5, 0.3755], ["N", 0.5, 0.8333, 0.3755], ["N", 0.5, 0.3333, 0.3755], ["N", 0.6667, 0.6667, 0.3755], ["N", 0.8333, 1.0, 0.3755], ["N", 0.6667, 0.1667, 0.3755], ["N", 0.8333, 0.5, 0.3755], ["N", 0.0, 0.8333, 0.3755], ["N", 1.0, 0.3333, 0.3755], ["H", 0.3333, 1.0, 0.353], ["H", 0.1667, 0.1667, 0.353], ["H", 0.3333, 0.5, 0.353], ["H", 0.5, 0.8333, 0.353], ["H", 0.6667, 0.6667, 0.353], ["H", 0.6667, 0.1667, 0.353], ["H", 0.8333, 0.5, 0.353], ["H", 0.0, 0.8333, 0.353], ["H", 1.0, 0.3333, 0.353], ["Ga", 0.9979, 0.4989, 0.0067], ["Ga", 0.1622, 0.8346, 0.0029], ["Ga", 0.9989, 0.0006, 0.9959], ["Ga", 0.1701, 0.3369, 0.0007], ["Ga", 0.3311, 0.6692, 0.9997], ["Ga", 0.3318, 0.1659, 0.0065], ["Ga", 0.4932, 0.5008, 0.9991], ["Ga", 0.6625, 0.8246, 0.0017], ["Ga", 0.4961, 0.9989, 0.9962], ["Ga", 0.6651, 0.3315, 0.9961], ["Ga", 0.838, 0.6705, 0.0005], ["Ga", 0.831, 0.1623, 0.9958], ["N", 0.1643, 0.6669, 0.0151], ["N", 0.3346, 0.0006, 0.0149], ["N", 0.1648, 0.1669, 0.014], ["N", 0.3321, 0.5046, 0.015], ["N", 0.4974, 0.835, 0.0134], ["N", 0.4998, 0.3346, 0.0131], ["N", 0.6649, 0.6576, 0.0151], ["N", 0.8317, 0.9983, 0.0133], ["N", 0.6646, 0.1651, 0.0117], ["N", 0.8298, 0.4968, 0.014], ["N", 0.9987, 0.8385, 0.0153], ["N", 0.9978, 0.3305, 0.0135], ["Ga", 0.1678, 0.6674, 0.0582], ["Ga", 0.3349, 0.9995, 0.0579], ["Ga", 0.1643, 0.1656, 0.0574], ["Ga", 0.3339, 0.5011, 0.0574], ["Ga", 0.5, 0.8344, 0.0565], ["Ga", 0.5022, 0.3356, 0.057], ["Ga", 0.6664, 0.6653, 0.0574], ["Ga", 0.8337, 0.0002, 0.0561], ["Ga", 0.6665, 0.166, 0.0552], ["Ga", 0.8309, 0.4995, 0.0574], ["Ga", 0.999, 0.8348, 0.0574], ["Ga", 0.9988, 0.3307, 0.0573], ["N", 0.0, 0.5, 0.0714], ["N", 0.1667, 0.8333, 0.0714], ["N", 0.0, 0.0, 0.0714], ["N", 0.1667, 0.3333, 0.0714], ["N", 0.3333, 0.6667, 0.0714], ["N", 0.3333, 0.1667, 0.0714], ["N", 0.5, 0.5, 0.0714], ["N", 0.6667, 0.8333, 0.0714], ["N", 0.5, 0.0, 0.0714], ["N", 0.6667, 0.3333, 0.0714], ["N", 0.8333, 0.6667, 0.0714], ["N", 0.8333, 0.1667, 0.0714], ["Ga", 0.0, 0.5, 0.1145], ["Ga", 0.1667, 0.8333, 0.1145], ["Ga", 0.0, 0.0, 0.1145], ["Ga", 0.1667, 0.3333, 0.1145], ["Ga", 0.3333, 0.6667, 0.1145], ["Ga", 0.3333, 0.1667, 0.1145], ["Ga", 0.5, 0.5, 0.1145], ["Ga", 0.6667, 0.8333, 0.1145], ["Ga", 0.5, 0.0, 0.1145], ["Ga", 0.6667, 0.3333, 0.1145], ["Ga", 0.8333, 0.6667, 0.1145], ["Ga", 0.8333, 0.1667, 0.1145], ["N", 0.1667, 0.6667, 0.1287], ["N", 0.3333, 1.0, 0.1287], ["N", 0.1667, 0.1667, 0.1287], ["N", 0.3333, 0.5, 0.1287], ["N", 0.5, 0.8333, 0.1287], ["N", 0.5, 0.3333, 0.1287], ["N", 0.6667, 0.6667, 0.1287], ["N", 0.8333, 1.0, 0.1287], ["N", 0.6667, 0.1667, 0.1287], ["N", 0.8333, 0.5, 0.1287], ["N", 0.0, 0.8333, 0.1287], ["N", 1.0, 0.3333, 0.1287], ["Ga", 0.1667, 0.6667, 0.1718], ["Ga", 0.3333, 1.0, 0.1718], ["Ga", 0.1667, 0.1667, 0.1718], ["Ga", 0.3333, 0.5, 0.1718], ["Ga", 0.5, 0.8333, 0.1718], ["Ga", 0.5, 0.3333, 0.1718], ["Ga", 0.6667, 0.6667, 0.1718], ["Ga", 0.8333, 1.0, 0.1718], ["Ga", 0.6667, 0.1667, 0.1718], ["Ga", 0.8333, 0.5, 0.1718], ["Ga", 0.0, 0.8333, 0.1718], ["Ga", 1.0, 0.3333, 0.1718], ["N", 0.0, 0.5, 0.1859], ["N", 0.1667, 0.8333, 0.1859], ["N", 0.0, 0.0, 0.1859], ["N", 0.1667, 0.3333, 0.1859], ["N", 0.3333, 0.6667, 0.1859], ["N", 0.3333, 0.1667, 0.1859], ["N", 0.5, 0.5, 0.1859], ["N", 0.6667, 0.8333, 0.1859], ["N", 0.5, 0.0, 0.1859], ["N", 0.6667, 0.3333, 0.1859], ["N", 0.8333, 0.6667, 0.1859], ["N", 0.8333, 0.1667, 0.1859], ["Ga", 0.0, 0.5, 0.2291], ["Ga", 0.1667, 0.8333, 0.2291], ["Ga", 0.0, 0.0, 0.2291], ["Ga", 0.1667, 0.3333, 0.2291], ["Ga", 0.3333, 0.6667, 0.2291], ["Ga", 0.3333, 0.1667, 0.2291], ["Ga", 0.5, 0.5, 0.2291], ["Ga", 0.6667, 0.8333, 0.2291], ["Ga", 0.5, 0.0, 0.2291], ["Ga", 0.6667, 0.3333, 0.2291], ["Ga", 0.8333, 0.6667, 0.2291], ["Ga", 0.8333, 0.1667, 0.2291], ["N", 0.1667, 0.6667, 0.2432], ["N", 0.3333, 1.0, 0.2432], ["N", 0.1667, 0.1667, 0.2432], ["N", 0.3333, 0.5, 0.2432], ["N", 0.5, 0.8333, 0.2432], ["N", 0.5, 0.3333, 0.2432], ["N", 0.6667, 0.6667, 0.2432], ["N", 0.8333, 1.0, 0.2432], ["N", 0.6667, 0.1667, 0.2432], ["N", 0.8333, 0.5, 0.2432], ["N", 0.0, 0.8333, 0.2432], ["N", 1.0, 0.3333, 0.2432], ["H", 0.3333, 1.0, 0.2657], ["H", 0.1667, 0.1667, 0.2657], ["H", 0.3333, 0.5, 0.2657], ["H", 0.5, 0.8333, 0.2657], ["H", 0.6667, 0.6667, 0.2657], ["H", 0.6667, 0.1667, 0.2657], ["H", 0.8333, 0.5, 0.2657], ["H", 0.0, 0.8333, 0.2657], ["H", 1.0, 0.3333, 0.2657], ["O", 0.0082, 0.9972, 0.6603], ["O", 0.5294, 0.0, 0.8708], ["O", 0.0948, 0.1036, 0.7131], ["O", 0.5089, 0.6712, 0.7054], ["O", 0.4961, 0.4221, 0.7649], ["Zr", 0.4827, 0.1521, 0.6841], ["O", 0.1681, 0.8077, 0.8234], ["Zr", 0.2153, 0.4018, 0.808], ["O", 0.0465, 0.9812, 0.7939], ["O", 0.3022, 0.2662, 0.8743], ["O", 0.8706, 0.8461, 0.7088], ["O", 0.856, 0.9764, 0.7603], ["O", 0.7128, 0.981, 0.7129], ["Zr", 0.5019, 0.8057, 0.8812], ["O", 0.6782, 0.6002, 0.7296], ["O", 0.5699, 0.4009, 0.8328], ["Zr", 0.8033, 0.7747, 0.7583], ["Zr", 0.3432, 0.359, 0.6812], ["Zr", 0.7843, 0.9248, 0.9366], ["O", 0.7874, 0.1609, 0.7762], ["O", 0.0018, 0.4561, 0.7653], ["O", 0.1069, 0.8966, 0.7416], ["N", 0.9032, 0.0708, 0.9], ["Zr", 0.6462, 0.3913, 0.7363], ["O", 0.7798, 0.7474, 0.8067], ["Zr", 0.0303, 0.6403, 0.743], ["O", 0.4279, 0.5421, 0.8282], ["O", 0.4207, 0.1051, 0.824], ["Zr", 0.8549, 0.347, 0.7971], ["O", 0.1859, 0.5511, 0.8292], ["Zr", 0.8571, 0.9101, 0.8712], ["O", 0.4787, 0.956, 0.7826], ["O", 0.0421, 0.7185, 0.7022], ["N", 0.0015, 0.0082, 0.9542], ["O", 0.2884, 0.4092, 0.7206], ["O", 0.872, 0.6773, 0.9612], ["O", 0.8269, 0.3625, 0.8911], ["Zr", 0.7008, 0.6874, 0.6845], ["O", 0.9962, 0.2936, 0.8156], ["O", 0.8401, 0.4672, 0.7183], ["O", 0.6674, 0.3284, 0.777], ["Zr", 0.8972, 0.0519, 0.6916], ["N", 0.2165, 0.7448, 0.7636], ["La", 0.6672, 0.556, 0.9328], ["Zr", 0.9547, 0.7243, 0.8185], ["O", 0.7142, 0.2319, 0.8318], ["O", 0.2198, 0.9501, 0.9089], ["O", 0.6083, 0.9093, 0.9153], ["O", 0.4609, 0.5747, 0.8996], ["Zr", 0.105, 0.3827, 0.7378], ["O", 0.0981, 0.2431, 0.7703], ["O", 0.1379, 0.5555, 0.7136], ["Zr", 0.2886, 0.8413, 0.931], ["Zr", 0.2717, 0.7259, 0.8054], ["Zr", 0.334, 0.9395, 0.7484], ["O", 0.1623, 0.8363, 0.6574], ["O", 0.6522, 0.7753, 0.9634], ["Zr", 0.4685, 0.279, 0.7981], ["O", 0.1831, 0.3501, 0.9609], ["O", 0.7078, 0.9629, 0.8132], ["O", 0.9014, 0.6629, 0.7718], ["La", 0.6702, 0.1697, 0.9236], ["N", 0.8922, 0.5232, 0.8316], ["N", 0.8395, 0.1545, 0.9542], ["N", 0.8316, 0.7958, 0.9109], ["O", 0.9803, 0.4802, 0.6581], ["O", 0.4506, 0.8036, 0.8317], ["O", 0.5051, 0.0007, 0.6605], ["O", 0.3478, 0.1916, 0.6585], ["O", 0.6624, 0.3388, 0.9561], ["Zr", 0.8263, 0.3201, 0.6877], ["O", 0.2894, 0.5266, 0.7725], ["Zr", 0.7284, 0.3917, 0.8572], ["O", 0.6684, 0.3018, 0.6591], ["O", 0.4733, 0.9057, 0.7258], ["Zr", 0.4635, 0.5666, 0.745], ["Zr", 0.556, 0.0318, 0.827], ["O", 0.6432, 0.2129, 0.7138], ["Zr", 0.1463, 0.0851, 0.758], ["N", 0.5971, 0.7539, 0.7677], ["La", 0.0682, 0.539, 0.8812], ["Zr", 0.1419, 0.6503, 0.6755], ["Zr", 0.5951, 0.7368, 0.8151], ["Zr", 0.6534, 0.9701, 0.7567], ["O", 0.2831, 0.2599, 0.812], ["O", 0.339, 0.7018, 0.6605], ["O", 0.3444, 0.1241, 0.7644], ["Zr", 0.3169, 0.5249, 0.9336], ["O", 0.5088, 0.5105, 0.6595], ["O", 0.9449, 0.252, 0.712], ["O", 0.4605, 0.4918, 0.9589], ["O", 0.8173, 0.6533, 0.6579], ["O", 0.6181, 0.4394, 0.888], ["O", 0.8451, 0.1676, 0.6606], ["La", 0.2033, 0.0532, 0.8489], ["Zr", 0.0165, 0.8328, 0.9314], ["O", 0.9789, 0.8284, 0.8562], ["O", 0.3134, 0.7068, 0.9009], ["Zr", 0.9219, 0.0864, 0.8022], ["O", 0.4654, 0.993, 0.9559], ["N", 0.6893, 0.8481, 0.6625], ["Zr", 0.0244, 0.2061, 0.9312], ["O", 0.3061, 0.6685, 0.9594], ["O", 0.3079, 0.0054, 0.705], ["O", 0.1403, 0.406, 0.9092], ["O", 0.4835, 0.321, 0.707], ["O", 0.6519, 0.7764, 0.8598], ["Zr", 0.0942, 0.9209, 0.6933], ["O", 0.1674, 0.8463, 0.9636], ["Zr", 0.4578, 0.4431, 0.8658], ["O", 0.0683, 0.682, 0.917], ["O", 0.9852, 0.0641, 0.8419], ["O", 0.1867, 0.3411, 0.6583], ["Zr", 0.5275, 0.8486, 0.6863]]}, "definitions": "The barrier for holes is the channel's valence edge less the insulator's, and that for electrons is the insulator's conduction edge less the channel's. By our own rule, the glass's valence edge passes over one filled level for every 20 anions, which in oxides usually puts it 0.2 to 0.7 eV under the highest, and with nitrogen can put it further. Its conduction edge passes over up to as many empty levels that are spread over fewer than ten atoms.", "run_times": ["r²SCAN and HSE06 on the channel's crystal (4 atoms): 11 s on 16 vCPUs (Intel Xeon).", "melt, quench and vibrations of the glass with PET-MAD, 6 runs (100 atoms): 1,982 to 2,131 s each on 4 vCPUs (AMD EPYC).", "r²SCAN relaxation of the glass in the DFT code, 6 runs (100 atoms): 198 to 574 s each on 16 vCPUs (AMD EPYC, Intel Xeon).", "levels of the glass in the DFT code, once with HSE06 and twice with dielectric-dependent PBE0, 6 runs (100 atoms): 245 to 696 s each on 16 vCPUs (AMD EPYC, Intel Xeon).", "melt and quench of the insulator on the channel with PET-MAD, 10 runs (282 atoms): 666 to 2,297 s each on 16 vCPUs (AMD EPYC, Intel Xeon).", "r²SCAN relaxation of the stack in the DFT code, 10 runs (372 atoms): 451 to 1,053 s each on 16 vCPUs (AMD EPYC, Intel Xeon)."]}